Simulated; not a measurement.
{"material": "amorphous SiO₂/largely crystalline HfO₂ with an oxide layer of 75% Nd and 25% Sr", "family": "dipole layers between amorphous silica and largely crystalline hafnia", "design": {"dopant": "Nd", "codopant": "Sr", "share": 25}, "added_cations_1e14_per_cm2": {"Nd": 5.44, "Sr": 1.81}, "method": "Learned potentials made this structure. NEP89 quenched the two films, and PET-MAD relaxed them, and then, with every mass set to 25 u, melted the middle of the stack at 5000 K, held it at 3200 K for 4.5 ps, cooled it to 1400 K in 9 ps and then to 100 K, and relaxed it. r²SCAN in our DFT code at 500 eV (PAW, Γ point, dipole correction) then relaxed it for up to 12 steps, towards 0.12 eV/Å. Atoms tagged 0 stayed where the potentials put them, and those tagged 2 moved as one body. The undoped stacks' and crystalline oxides' values were calculated beforehand in our DFT code, with the same PAW files. A threshold shift is the vacuum step of a blank, which is the same stack with a layer of HfO₂, less this stack's. The learned potential is poor for open 4f shells, so it melted La in place of Nd, and only the DFT relaxation tells the two apart. There Nd is trivalent, with its 4f electrons held in the core, so their levels are left out of the gap.", "check_against_measurements": "This method missed its check: for six elements, differences between mean shifts were 0.32 V off, where 0.25 was allowed and predicting no change gives 0.44. That supports a large change's direction, and not its size. The other quantities are unchecked. No measured shift was compared for Nd. Measured with Sr alone, in other stacks: the most negative of five caps of unknown dose (Kirsch et al., Applied Physics Letters, 2008), whose shifts were 0.25 to 0.6 V in size (Sivasubramani et al., VLSI Symposium 2007).", "limits": "There is no silicon channel, gate metal or fixed charge, and the layer was put at the interface by hand. The potentials have no explicit long-range electrostatics. PET-MAD's energies favour large dipoles more than r²SCAN's do, so it probably exaggerates differences between layers. The slab's free faces can set its gap. The melt's height is fixed by an assumed volume for each oxide, which the added thickness mostly repeats.", "note": "This is one small glass. Its step scatters from glass to glass by 0.6 to 1.2 V, depending on the layer, so only the mean of many is a prediction. A state's shares are as our DFT code divides it among the atoms, and another division would give other shares.", "caution": "Some of these results are doubtful; see the notes after them.", "zero_of_the_shifts": "The blank only adds HfO₂ to HfO₂, which should shift nothing, yet its vacuum step lies 0.26 ± 0.05 V from that of the stack with no layer, for an unknown cause. So the zero of these shifts is unsure by about that much, and those from the blank were mostly more negative than the measured ones.", "threshold_shift_of_all_cells_V": {"mean": -0.916, "standard_error": 0.079, "cells": 127, "mean_from_the_stack_with_no_layer": -0.652}, "r2SCAN": {"vacuum_step_hafnia_less_silica_eV": -0.524, "slab_gap_eV": 4.094, "highest_filled_state_shares": {"O": 0.95, "Si": 0.0, "Hf": 0.04, "Sr": 0.0, "Nd": 0.0}, "lowest_empty_state_shares": {"O": 0.54, "Si": 0.07, "Hf": 0.0, "Sr": 0.0, "Nd": 0.38}, "threshold_shift_V": -0.483, "largest_force_left_eV_per_angstrom": 0.507, "dopants": {"Nd": {"effective_coordination_number": 5.48, "oxygen_bond_angstrom": 2.381, "share_of_its_oxygens_on_Si": 0.62, "share_of_its_oxygens_on_Hf": 0.45}, "Sr": {"effective_coordination_number": 5.1, "oxygen_bond_angstrom": 2.572, "share_of_its_oxygens_on_Si": 0.64, "share_of_its_oxygens_on_Hf": 0.36}}, "Si_O_Si_bridges": 41, "oxygens_on_one_Si": 15, "O_O_bonds": 0}, "structure_from_the_learned_potentials": {"cell_angstrom": [10.5, 10.5, 29.0], "elements": "O Si O Si O O O O O O Si O Si O O O O Si O Si O O O Si O O Si O O O O Si Si Si O O Si O Si O O O O O O O Si Si Si O Si O Si Si O Si O O O O Si O Si Si O O O O O O Si O O Hf O O Hf Hf Hf Hf O Hf O O Hf O Hf Hf Hf Hf O Hf O O O Hf O O Hf Hf O O O O O O O O O O O Hf Hf O O O O O Hf O Hf Hf O Hf Hf O O O Hf O O O O O O O Hf O O O O O O O Sr Nd O Nd O Sr Nd O O O Nd O Nd O Nd O O O O", "tags": "0111001110100100101001000110011000001110001100011101000001111011111110112112122221121222211112211221122221221212112122212112111222211211111212111111111111111111111", "positions_angstrom": [[3.092, 1.121, 7.424], [0.026, 4.964, 11.714], [2.25, 7.786, 10.811], [1.944, 9.399, 13.535], [2.183, 6.984, 5.632], [3.866, 6.94, 7.673], [1.519, 2.132, 9.469], [9.926, 7.881, 10.205], [9.877, 6.015, 12.753], [9.058, 6.115, 8.342], [2.783, 9.296, 10.567], [5.565, 9.463, 7.265], [1.804, 0.98, 8.389], [0.295, 5.413, 10.084], [3.583, 2.873, 5.61], [0.832, 9.074, 6.271], [7.094, 2.508, 11.557], [8.568, 6.41, 6.831], [2.122, 10.121, 9.339], [7.041, 9.083, 7.827], [3.903, 4.361, 7.907], [6.327, 7.71, 11.519], [1.005, 6.893, 7.944], [4.42, 4.039, 6.392], [9.868, 6.897, 5.942], [8.396, 5.056, 16.327], [2.195, 1.625, 15.247], [9.535, 0.22, 5.263], [8.294, 2.97, 7.892], [6.037, 1.328, 13.686], [2.381, 10.038, 11.985], [8.001, 0.454, 5.796], [0.483, 0.132, 5.998], [3.167, 1.306, 5.819], [6.786, 10.088, 5.058], [8.024, 4.979, 6.209], [2.691, 6.297, 11.282], [5.313, 6.017, 9.684], [5.612, 6.226, 11.283], [7.524, 7.674, 7.073], [7.779, 2.079, 5.617], [0.487, 0.898, 7.444], [6.936, 9.007, 9.417], [0.578, 5.226, 15.762], [7.997, 10.326, 7.325], [5.934, 3.531, 6.599], [3.774, 6.914, 6.029], [7.655, 3.94, 12.178], [6.809, 0.831, 15.033], [0.416, 3.372, 11.753], [7.532, 3.424, 6.541], [4.15, 6.292, 12.028], [3.947, 5.738, 8.78], [5.308, 9.598, 5.668], [4.627, 8.132, 5.317], [0.841, 7.464, 6.42], [4.285, 0.281, 5.251], [8.81, 4.413, 11.125], [2.446, 0.216, 14.426], [6.467, 10.395, 11.563], [5.994, 1.413, 12.073], [4.343, 5.45, 5.565], [10.344, 6.736, 9.187], [5.976, 9.118, 10.71], [6.473, 5.096, 12.002], [1.717, 5.473, 12.244], [8.174, 3.771, 13.658], [2.042, 2.825, 14.195], [4.397, 9.206, 10.389], [1.712, 0.873, 5.186], [4.789, 2.741, 16.423], [2.837, 5.477, 9.894], [3.693, 3.153, 21.936], [6.542, 8.51, 18.676], [8.404, 1.143, 15.047], [8.893, 8.4, 23.89], [1.255, 8.386, 18.503], [10.19, 3.148, 23.518], [2.279, 8.401, 22.417], [4.942, 3.149, 23.52], [6.414, 10.149, 22.128], [6.547, 1.355, 18.633], [10.465, 6.446, 18.267], [8.942, 6.648, 21.932], [9.221, 10.178, 19.821], [8.893, 1.402, 23.89], [10.19, 6.648, 23.518], [10.191, 10.148, 23.519], [7.527, 1.399, 22.414], [1.256, 4.862, 18.719], [2.564, 8.426, 20.241], [3.912, 3.19, 19.808], [2.49, 3.199, 18.336], [8.942, 10.148, 21.933], [3.644, 8.402, 23.893], [9.727, 6.563, 16.316], [7.785, 1.355, 20.284], [3.644, 4.905, 23.894], [2.278, 4.902, 22.418], [3.968, 6.705, 19.737], [7.994, 7.1, 18.09], [0.834, 4.899, 23.94], [3.644, 1.402, 23.893], [8.894, 4.9, 23.891], [1.165, 6.651, 22.129], [5.238, 7.109, 17.977], [8.944, 3.149, 21.932], [6.087, 8.398, 23.938], [10.344, 4.864, 20.152], [6.415, 3.148, 22.129], [5.071, 2.84, 18.04], [4.941, 10.148, 23.519], [1.216, 1.465, 18.508], [7.796, 8.419, 20.302], [6.086, 1.398, 23.941], [10.307, 8.39, 19.941], [1.164, 3.149, 22.131], [1.165, 10.151, 22.13], [7.528, 4.899, 22.415], [7.779, 2.938, 18.251], [2.277, 1.4, 22.418], [9.106, 6.624, 19.825], [0.948, 1.437, 16.264], [7.527, 8.399, 22.415], [3.891, 10.154, 19.806], [2.533, 4.882, 20.311], [7.824, 4.969, 20.136], [3.693, 10.15, 21.934], [4.941, 6.648, 23.518], [6.414, 6.648, 22.128], [3.693, 6.652, 21.934], [4.976, 4.929, 19.665], [7.866, 10.189, 18.255], [0.836, 8.399, 23.942], [8.956, 7.833, 14.956], [2.514, 1.352, 20.186], [9.103, 3.2, 19.773], [6.452, 9.832, 15.422], [2.49, 6.612, 18.326], [0.836, 1.398, 23.942], [10.306, 1.458, 19.987], [6.086, 4.898, 23.94], [5.102, 8.44, 20.129], [0.665, 8.204, 16.569], [2.695, 5.482, 14.651], [9.533, 3.34, 15.434], [5.309, 10.152, 18.205], [6.543, 5.058, 17.765], [6.18, 1.853, 16.196], [4.139, 9.433, 16.082], [9.149, 8.016, 12.55], [2.783, 8.16, 14.065], [0.047, 10.227, 18.206], [0.33, 9.389, 13.532], [9.823, 3.198, 9.388], [4.661, 4.206, 15.844], [2.323, 2.118, 11.863], [10.49, 3.225, 18.165], [9.659, 9.847, 15.921], [4.521, 1.804, 11.591], [2.588, 10.054, 18.187], [3.597, 1.672, 16.096], [5.08, 1.426, 20.066]]}, "structure_after_r2SCAN": {"cell_angstrom": [10.5, 10.5, 29.0], "elements": "O Si O Si O O O O O O Si O Si O O O O Si O Si O O O Si O O Si O O O O Si Si Si O O Si O Si O O O O O O O Si Si Si O Si O Si Si O Si O O O O Si O Si Si O O O O O O Si O O Hf O O Hf Hf Hf Hf O Hf O O Hf O Hf Hf Hf Hf O Hf O O O Hf O O Hf Hf O O O O O O O O O O O Hf Hf O O O O O Hf O Hf Hf O Hf Hf O O O Hf O O O O O O O Hf O O O O O O O Sr Nd O Nd O Sr Nd O O O Nd O Nd O Nd O O O O", "tags": "0111001110100100101001000110011000001110001100011101000001111011111110112112122221121222211112211221122221221212112122212112111222211211111212111111111111111111111", "positions_angstrom": [[3.092, 1.121, 7.424], [-0.031, 5.064, 11.662], [2.154, 7.846, 10.751], [1.518, 9.665, 13.185], [2.183, 6.984, 5.632], [3.866, 6.94, 7.673], [1.467, 2.118, 9.468], [9.834, 8.019, 10.054], [9.804, 6.133, 12.677], [9.058, 6.115, 8.342], [2.699, 9.333, 10.444], [5.565, 9.463, 7.265], [1.804, 0.98, 8.389], [0.284, 5.55, 10.063], [3.583, 2.873, 5.61], [0.832, 9.074, 6.271], [6.915, 2.694, 11.366], [8.568, 6.41, 6.831], [2.055, 10.044, 9.161], [7.041, 9.083, 7.827], [3.903, 4.361, 7.907], [6.272, 7.858, 11.513], [1.005, 6.893, 7.944], [4.42, 4.039, 6.392], [9.868, 6.897, 5.942], [7.562, 5.468, 15.92], [1.626, 2.009, 14.934], [9.535, 0.22, 5.263], [8.294, 2.97, 7.892], [5.64, 1.58, 13.418], [2.212, 10.216, 11.75], [8.001, 0.454, 5.796], [0.483, 0.132, 5.998], [3.167, 1.306, 5.819], [6.786, 10.088, 5.058], [8.024, 4.979, 6.209], [2.628, 6.371, 11.248], [5.299, 6.078, 9.68], [5.546, 6.365, 11.275], [7.524, 7.674, 7.073], [7.779, 2.079, 5.617], [0.487, 0.898, 7.444], [6.904, 9.017, 9.411], [-0.168, 5.441, 15.937], [7.997, 10.326, 7.325], [5.934, 3.531, 6.599], [3.774, 6.914, 6.029], [7.581, 4.044, 12.029], [6.148, 0.98, 14.855], [0.329, 3.474, 11.544], [7.532, 3.424, 6.541], [4.084, 6.462, 11.986], [3.947, 5.738, 8.78], [5.308, 9.598, 5.668], [4.627, 8.132, 5.317], [0.841, 7.464, 6.42], [4.285, 0.281, 5.251], [8.746, 4.548, 10.998], [1.763, 0.597, 14.048], [6.317, 10.592, 11.395], [5.772, 1.619, 11.81], [4.343, 5.45, 5.565], [10.323, 6.824, 9.146], [5.884, 9.237, 10.649], [6.471, 5.283, 11.978], [1.64, 5.56, 12.2], [8.118, 3.774, 13.48], [1.725, 3.22, 13.917], [4.313, 9.239, 10.315], [1.712, 0.873, 5.186], [4.157, 3.077, 16.082], [2.824, 5.514, 9.884], [2.905, 3.549, 21.507], [5.789, 8.898, 18.236], [7.741, 1.224, 15.066], [8.106, 8.796, 23.461], [0.485, 8.771, 18.141], [9.402, 3.544, 23.089], [1.491, 8.797, 21.988], [4.154, 3.545, 23.091], [5.626, 10.545, 21.699], [5.794, 1.73, 18.241], [9.736, 6.946, 17.963], [8.155, 7.044, 21.504], [8.461, 10.555, 19.394], [8.105, 1.798, 23.461], [9.402, 7.044, 23.089], [9.404, 10.544, 23.09], [6.739, 1.795, 21.986], [0.47, 5.246, 18.171], [1.789, 8.796, 19.817], [3.135, 3.606, 19.39], [1.758, 3.566, 17.886], [8.154, 10.544, 21.504], [2.856, 8.798, 23.465], [8.906, 6.925, 16.059], [7.025, 1.802, 19.87], [2.856, 5.301, 23.465], [1.49, 5.298, 21.99], [3.18, 7.078, 19.31], [7.288, 7.482, 17.63], [0.047, 5.295, 23.512], [2.856, 1.798, 23.464], [8.106, 5.296, 23.462], [0.377, 7.047, 21.7], [4.495, 7.482, 17.514], [8.156, 3.545, 21.503], [5.299, 8.794, 23.509], [9.556, 5.231, 19.649], [5.628, 3.544, 21.7], [4.405, 3.283, 17.688], [4.154, 10.544, 23.09], [0.499, 1.789, 18.136], [7.004, 8.762, 19.873], [5.298, 1.794, 23.512], [9.53, 8.82, 19.584], [0.377, 3.545, 21.702], [0.377, 10.547, 21.701], [6.74, 5.295, 21.986], [7.12, 3.302, 17.752], [1.489, 1.796, 21.99], [8.332, 7.016, 19.431], [0.293, 1.846, 15.839], [6.739, 8.795, 21.986], [3.148, 10.55, 19.404], [1.757, 5.285, 19.849], [7.035, 5.356, 19.674], [2.905, 10.546, 21.506], [4.153, 7.044, 23.09], [5.626, 7.044, 21.699], [2.906, 7.048, 21.505], [4.222, 5.333, 19.272], [7.061, 10.575, 17.922], [0.048, 8.795, 23.513], [8.447, 8.199, 14.537], [1.752, 1.757, 19.786], [8.36, 3.56, 19.37], [5.559, 10.052, 15.177], [1.773, 6.992, 17.852], [0.048, 1.794, 23.513], [9.562, 1.787, 19.598], [5.298, 5.294, 23.511], [4.329, 8.809, 19.683], [0.067, 8.475, 16.176], [1.94, 5.767, 14.675], [8.605, 3.483, 15.667], [4.543, 10.544, 17.836], [5.766, 5.458, 17.427], [5.52, 2.138, 15.908], [3.365, 9.536, 15.847], [8.862, 8.038, 12.24], [2.282, 8.47, 13.877], [-0.725, 10.586, 17.715], [-0.088, 9.605, 13.021], [9.899, 3.4, 9.3], [4.09, 4.546, 15.498], [2.217, 2.241, 11.798], [9.757, 3.498, 17.803], [9.482, 10.202, 15.25], [4.35, 1.97, 11.199], [1.82, 10.47, 17.809], [2.979, 1.967, 15.838], [4.305, 1.819, 19.663]]}, "notes_on_the_results": {"known_limit": "Where our DFT code holds a lanthanide's 4f shell in the core, it uses pslibrary's PAW files with an added f projector. That projector was set by agreement with VASP, so a repeat in VASP isn't wholly independent. "}, "run_times": ["melt and quench of 2 cells with the learned potential PET-MAD, 64 runs (163 atoms): 2,033 to 6,012 s each on 4 vCPUs (AMD EPYC, Intel Xeon).", "r²SCAN relaxation in our DFT code, 127 runs (163 atoms): 137 to 803 s each on 16 vCPUs (AMD EPYC, Intel Xeon).", "HSE06 single point in our DFT code, 4 runs (163 atoms): 498 to 912 s each on 16 vCPUs (AMD EPYC, Intel Xeon)."]}